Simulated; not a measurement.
{"formula": "FrTi2Br7", "space_group": "P2_1/m", "property": "relaxed structure and formation energy", "method": {"name": "r²SCAN+U+rVV10 (U = 1.4 eV on Ti)", "program": "dft", "known_error": "On oxides and halides with a U in our tests, it missed measured formation enthalpies by 0.03 eV per atom and volumes by 2% on average."}, "notes": ["A learned potential took the relaxation's first steps, and DFT finished it. No distortion of lower symmetry was looked for, except any that an order of spins or orbitals brings, so the crystal may be unstable against one.", "The values with spin–orbit coupling rest on a further run, with no atom moved and the spins started along c. All the others leave it out.", "The hull is built from a list of measured and predicted phases of these elements, in the same method. Most of those were relaxed by a learned potential and then loosely by DFT, which in a few left the potential's cell as it was.", "The energies of the metals with a U, and of O₂, F₂ and Cl₂, each have a shift that is fitted to measured formation enthalpies.", "A label such as Br1 counts that element's sites, in the structure's order.", "The formation energy is relative to bcc Fr (a calculated form, as the solid has never been made), Ti's fitted energy and solid Br₂.", "Our list of phases has no other structure of this formula, so none was compared.", "Nearly all the compounds of Fr from which the hull is built are copies of like elements' compounds, so a missing competing phase is likelier than usual.", "Francium has no stable isotope, so this crystal is radioactive.", "In our tests on five chlorides and bromides, the gap in r²SCAN with a U was up to 1.5 eV too narrow.", "r²SCAN+U+rVV10 can choose the wrong magnetic order, or give one to a crystal that really has none.", "A U can give moments to a compound with one d electron that really has none, as it does the metal SrVO₃, and VO₂, whose ions really pair."], "caution": "Some of these results are doubtful; see the notes after them.", "values": {"formation_energy_eV_per_atom": -1.587, "energy_above_hull_meV_per_atom": 0, "band_gap_eV": 1.88, "gap_is_direct": false, "least_direct_gap_eV": 1.89, "density_g_per_cm3": 4.64, "volume_Å3_per_atom": 31.4, "magnetic_order": "antiferromagnetic", "kind_of_order_is_decided_in_this_method": true, "net_moment_μB_per_formula_unit": 0.0, "formation_energy_with_spin_orbit_eV_per_atom": -1.583, "band_gap_with_spin_orbit_eV": 1.87, "dimensions_of_bonding": 3, "is_polar": false, "nearest_neighbours_Å": {"Ti–Br": 2.43, "Fr–Br": 3.77}, "neighbours": {"Fr": "12 Br at 3.77 to 3.97 Å [FrBr₁₂ anticuboctahedron]", "Ti": "6 Br at 2.43 to 2.68 Å [TiBr₆ octahedron, uneven bonds, angles 81 to 97°]", "Br1, Br2 and Br3": "2 Ti at 2.64 to 2.68 Å (79 to 81° apart) and 2 Fr at 3.82 to 3.97 Å", "Br4": "1 Ti at 2.43 Å and 2 Fr at 3.77 and 3.84 Å", "Br5": "2 Ti at 2.60 Å (91° apart) and 1 Fr at 3.89 Å"}, "shortest_distances_of_other_pairs_Å": {"Ti–Ti": 3.42}, "lowest_mixture_of_other_formulas": [{"formula": "TiBr3", "space_group": "P-1", "share_of_atoms": 0.533, "formation_energy_eV_per_atom": -1.432, "structure_is_from": "the Materials Project"}, {"formula": "Fr3Ti2Br9", "space_group": "Cmc2_1", "share_of_atoms": 0.467, "formation_energy_eV_per_atom": -1.754, "structure_is_by_analogy": true}], "energy_above_that_mixture_meV_per_atom": -5}, "structure": {"cell": {"a": 6.657, "b": 12.357, "c": 7.635, "beta": 91.17}, "sites": [["Fr", "2e", 0.0675, 0.25, 0.3653], ["Ti", "4f", 0.4058, 0.1114, 0.8578], ["Br", "2e", 0.1023, 0.25, 0.8671], ["Br", "2e", 0.5574, 0.25, 0.0958], ["Br", "2e", 0.5651, 0.25, 0.6361], ["Br", "4f", 0.2512, 0.0025, 0.6267], ["Br", "4f", 0.2618, 0.5017, 0.1143]], "relaxed_in": "r²SCAN+U+rVV10 (U = 1.4 eV on Ti)", "before_relaxation": {"source": "a guess, made by putting other elements into another crystal's structure, with its cell estimated from like compounds, by learned potentials and a fit to DFT's volumes", "space_group": "P2_1/m", "cell": {"a": 6.994, "b": 11.948, "c": 7.953, "beta": 93.09}, "sites": [["Fr", "2e", 0.0606, 0.25, 0.3666], ["Ti", "4f", 0.4091, 0.1321, 0.8654], ["Br", "2e", 0.1059, 0.25, 0.8911], ["Br", "2e", 0.563, 0.25, 0.1104], ["Br", "2e", 0.5872, 0.25, 0.6568], ["Br", "4f", 0.2504, 0.0192, 0.635], ["Br", "4f", 0.2843, 0.5019, 0.1021]]}}, "notes_on_the_results": {"notes": ["Through its 6 Br, Ti shares a face with 1 Ti, and an edge with 1 Ti. That count leaves out Fr.", "Occupations of the d shells' natural orbitals, out of 1 for each spin, with U = 1.4 eV on Ti: Ti, majority 0.98, 0.31, 0.22, 0.13, 0.12 and minority 0.25, 0.21, 0.10 × 2, 0.05.", "The electrons with a U may settle in several states, and this is the lowest that a search found in this cell.", "The band gap is indirect, from a point near k = (0.19, 0.5, −0.12) to the zone-boundary point k = (0.5, 0.5, 0). The least direct gap lies at a point near k = (0.27, 0.44, 0). Here k is in the reciprocal axes of the conventional cell."]}, "run_times": {"relaxation_and_ground_state": ["The learned potential PET-MAD, first guess at the structure, which DFT may not use (20 atoms): 14 s on 4 vCPUs (AMD EPYC).", "r²SCAN+U+rVV10 single point, 22 runs (spin-polarised): from 37 s (20 atoms, 12 k-points, light settings) to 7.2 min (20 atoms, 18 k-points) on 16 vCPUs, summing to 37 min.", "r²SCAN+U+rVV10 single point, 8 runs (20 atoms, light settings): from 69 s (12 k-points) to 2.6 min (12 k-points, spin-polarised) on 4 vCPUs (Intel Xeon), summing to 15 min.", "r²SCAN+U+rVV10 search for the lowest filling of the orbitals, 2 runs (20 atoms, 4 k-points, spin-polarised, light settings): 2.2 to 18 min each on 4 vCPUs (Intel Xeon).", "r²SCAN+U+rVV10 relaxation, 3 runs (20 atoms, spin-polarised): from 3.2 min (18 k-points, 4 steps) to 7.6 min (36 k-points, 10 steps) on 16 vCPUs, summing to 18 min.", "r²SCAN+U+rVV10 single point with band energies, 4 runs (20 atoms, spin-polarised): from 46 s (12 k-points, bands at 12 k-points) to 4.1 min (72 k-points, bands at 70 k-points) on 16 vCPUs, summing to 11 min.", "r²SCAN+U+rVV10+SOC single point with band energies (20 atoms, 12 k-points, bands at 12 k-points): 7.5 min on 16 vCPUs (Intel Xeon).", "Together these used 22 vCPU-hours."]}}